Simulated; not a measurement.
{"formula": "SrCuAl", "space_group": "C2/m", "property": "Bader charges", "method": {"name": "r²SCAN, with Bader's analysis of the density", "program": "our DFT code", "known_error": "In our tests on over 100 crystals, our DFT code's and VASP's mean charges of an element differed by 0.01 e in the median, and by about 0.3 e at most, in perchlorates, where our DFT code's match a calculation with all the electrons."}, "notes": ["A Bader charge is not an oxidation state: in a salt it's usually smaller, and in an alloy it also counts how the atoms share the space.", "Our own script averages the atoms' charges, and gives any maximum of the density on a bond between two like atoms of a non-metal or metalloid to those atoms.", "Electrons between the atoms, as in an electride, count as an atom's unless the density has a maximum there."], "structure": {"cell": {"a": 12.241, "b": 4.325, "c": 5.682, "beta": 103.67}, "sites": [["Sr", "4i", 0.1105, 0, 0.3197], ["Cu", "4i", 0.206, 0, 0.886], ["Al", "4i", 0.3895, 0, 0.1748]], "relaxed_in": "r²SCAN", "starting_structure": "a calculated one from the Alexandria database"}, "values": {"mean_charges_e": {"Sr": 1.31, "Cu": -1.51, "Al": 0.19}, "mean_basin_volumes_Å3": {"Sr": 21.4, "Cu": 26.4, "Al": 25.3}}, "ground_state": {"method": "r²SCAN", "program": "our DFT code", "energy_above_hull_meV_per_atom": 47, "magnetic_order": "none"}, "run_times": {"this_property": ["Our DFT code, r²SCAN single point with Bader charges (6 atoms, 675 k-points): 52 s on 4 vCPUs (Intel Xeon)."]}}